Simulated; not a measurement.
{"formula": "TiNiRhAu", "space_group": "Pmmm", "property": "electric field gradients and quadrupole couplings", "method": {"name": "r²SCAN", "program": "our DFT code", "known_error": "These runs use's own PAW data, which differ from the ground state's."}, "notes": ["The gradients are for atoms at rest. Vzz is the tensor's principal value of largest size. A coupling is the size of eQVzz/h, for the isotope's tabulated quadrupole moment Q (Stone, IAEA, INDC(NDS)-0833, 2021).", "Spin–orbit coupling is left out, which can move the gradients at and beside Au. In our tests it moved some heavy elements' by next to nothing, and Bi's in Bi₂Se₃ by over half."], "caution": "Some of these results are doubtful; see the notes after them.", "structure": {"cell": {"a": 3.672, "b": 3.75, "c": 4.062}, "sites": [["Ti", "1a", 0, 0, 0], ["Ni", "1d", 0.5, 0, 0.5], ["Rh", "1f", 0.5, 0.5, 0], ["Au", "1g", 0, 0.5, 0.5]], "relaxed_in": "r²SCAN", "starting_structure": "a calculated one from the Alexandria database"}, "values": {"sites": {"Ti": {"Vzz_1e21_V_per_m2": 0.74, "asymmetry": 0.19, "isotope": "49Ti", "quadrupole_coupling_size_MHz": 4.4, "highest_NQR_line_MHz": 0.939}, "Ni": {"Vzz_1e21_V_per_m2": -3.08, "asymmetry": 0.57, "isotope": "61Ni", "quadrupole_coupling_size_MHz": 12.0, "highest_NQR_line_MHz": 6.34}, "Rh": {"Vzz_1e21_V_per_m2": -8.19, "asymmetry": 0.22}, "Au": {"Vzz_1e21_V_per_m2": 10.8, "asymmetry": 0.23, "Vzz_axis": "along b", "isotope": "197Au", "quadrupole_coupling_size_MHz": 143, "highest_NQR_line_MHz": 72.3}}}, "ground_state": {"method": "r²SCAN", "program": "our DFT code", "energy_above_hull_meV_per_atom": 19, "magnetic_order": "none"}, "notes_on_the_results": {"notes": ["By Löwdin's projections in our DFT code, Au's d orbitals hold 9.55 electrons, and dxy + dx²−y² − (dxz + dyz)/2 − dz² is +0.01, with z along the axis of Vzz. These counts move charge from anions to cations, so they compare only between sites with like neighbours, and to about 0.03 electron. A positive imbalance makes Vzz more positive, but uneven p orbitals, which aren't counted, often outweigh it.", "The gradient at Au is less sure than the known error says. Those of linear gold(I) were 11 to 38% too small, and those of square-planar gold(III) up to 1.9 mm/s off, most of all where the measured one is near zero.", "The gradient at Ni is less sure than the known error says. In our repeats of gradients over 0.3 × 10²¹ V/m² that passed our other checks, our DFT code's and VASP's sizes differed by over a quarter at 17 of 48 sites of Ni, against 4% of the sites of most other elements.", "At Ti, Ni and Rh, a coarser mesh of k-points may change the gradient by up to a quarter, or by 0.04 × 10²¹ V/m² where it is small."]}, "run_times": {"this_property": ["Our DFT code, r²SCAN single point with electric field gradients (4 atoms, 17,556 k-points): 4.7 min on 4 vCPUs (Intel Xeon).", "Our DFT code, r²SCAN single point with electric field gradients on a coarser k-mesh as a check (4 atoms, 6,600 k-points): 1.7 min on 4 vCPUs (Intel Xeon).", "Our DFT code, r²SCAN single point (4 atoms, 3,718 k-points): 44 s on 4 vCPUs (AMD EPYC).", "Together these used 28 vCPU-minutes."]}}